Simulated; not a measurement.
{"title": "Be dissolved in TiSi₂", "series": ["Be in silicides, between the sites", "Be in silicides, on a metal's site", "Be in silicides, on a non-metal's site", "Guests in TiSi₂, between the sites", "Guests in TiSi₂, on the Si site", "Guests in TiSi₂, on the Ti site"], "method": "Plane-wave PAW DFT in our DFT code, in a neutral periodic cell of the ideal crystal, of fixed size, at 0 K, with no zero-point energy or spin–orbit coupling. The learned potential PET-OMat-S 1.0 proposed starting structures, and gives none of the values. r²SCAN relaxed them with quicker settings: a 2×2×2 k-mesh, a smearing of 0.2 eV, coarser grids, larger cores for a host's late metals, and plane waves that fade out around 390 eV. r²SCAN's energies are single points at those structures, on a 6×6×5 mesh (interpolated from a coarser one) with that cutoff at 390 eV and a search for lower electronic and magnetic states, and are extrapolated from a smearing of 0.1 eV to none. PBEsol, RPBE and optB86b-vdW gave single points on the coarse mesh, with spin only where r²SCAN has moments and with those structures stretched to each one's own lattice, and take r²SCAN's correction for the mesh.", "definitions": "A solution energy is that of putting one guest atom in the crystal, and is positive where that costs energy. The guest comes from hexagonal close-packed Be. A removed host atom goes to a reservoir at either of two limits. Each is where the host meets that pure element (hexagonal close-packed Ti; diamond-cubic Si) or, if that comes first, where the other element's vacancies cost nothing. Each method has its own limits, which are named as in r²SCAN. These are outer bounds, which ignore antisites, the host's other compounds and any that the guest would form. A relaxation volume is by how much the defect would swell the crystal at a fixed shape (which the bulk modulus also assumes), from the cell's pressure. The strain energy is roughly what that swelling would take off the solution energy, and hasn't been taken off. A route's highest saddle includes the making of any vacancy, and so is its activation energy in equilibrium, along its easiest direction. Routes and sites that aren't listed aren't compared, and may be lower.", "known_errors": "These solution energies haven't been checked against measurements. Interstitials' barriers in compounds haven't been checked against measurements. In compounds, activation energies were on average 51% off the measured ones, and 9 of 10 were too high. That misses our mark for the values. In tests, a final mesh 1.6 times as dense moved 9 solution energies by 0.03 eV on average (0.9% of their size, and 0.06 eV at most). Cells of twice the size moved 15 solution energies by 0.05 eV on average (1.4% of their size, and 0.19 eV at most). VASP in our DFT code's place moved 9 solution energies by 0.01 eV on average (0.3% of their size, and 0.03 eV at most).", "host": {"name": "TiSi₂", "structure": "the C54 phase", "space_group": "Fddd (70)", "r²SCAN lattice constants, Å": [4.779, 8.227, 8.523], "r²SCAN bulk modulus, GPa": 151, "supercell": "96 sites, at least 11.85 Å from their images", "formation energy, eV per atom": {"r²SCAN": -0.53, "PBEsol": -0.67, "RPBE": -0.52, "optB86b-vdW": -0.55}, "r²SCAN mean Bader charges, e": {"Ti": 1.25, "Si": -0.62}, "r²SCAN chemical potentials, in eV from the pure elements'": {"Ti-rich": {"Ti": 0.0, "Si": -0.79}, "Si-rich": {"Ti": -1.59, "Si": 0.0}}}, "sites": {"on the Ti site": {"solution energy, eV": {"against pure Ti": {"r²SCAN": 4.01, "PBEsol": 3.82, "RPBE": 3.66, "optB86b-vdW": 3.77}, "Ti-rich": {"r²SCAN": 4.01, "PBEsol": 3.82, "RPBE": 3.66, "optB86b-vdW": 3.77}, "Si-rich": {"r²SCAN": 2.42, "PBEsol": 1.81, "RPBE": 2.11, "optB86b-vdW": 2.11}}, "agreement": "r²SCAN, PBEsol, RPBE and optB86b-vdW put its value against pure Ti from 3.66 to 4.01 eV, a spread of 9% of r²SCAN's value.", "in r²SCAN": {"guest's nearest atoms' distances, Å": {"Si": [2.44, 2.45, 2.5, 2.62, 2.63, 2.63, 2.65, 3.02, 3.02], "Ti": [2.94, 2.95]}, "guest's Bader charge, e": 1.4, "guest's Bader volume, Å³": 3.6, "guest's moment, μB": 0.0, "relaxation volume, Å³": -2.3, "those distances in the perfect crystal, Å": {"Si": [2.55, 2.55, 2.55, 2.55, 2.74, 2.74, 2.74, 2.74, 2.78, 2.78], "Ti": [3.19, 3.19, 3.19, 3.19]}, "guest's distance from the site, Å": 0.4, "largest move of a host atom, Å": 0.12, "strain energy of the fixed cell, eV": 0.0, "atoms around the guest (x y z from it, Å)": "Si -1.17 -0.32 -2.11; Si 1.17 -0.32 2.13; Si 0.00 -2.50 0.01; Si 2.44 -0.98 -0.01; Si -2.44 -0.98 0.03; Si 1.15 1.12 -2.09; Si -1.15 1.12 2.10; Ti 1.18 -1.67 -2.11; Ti -1.18 -1.67 2.13; Si -2.43 1.78 -0.02; Si 2.43 1.78 0.03; Si 0.00 3.25 0.01; Ti -1.19 2.48 -2.14; Ti 1.19 2.48 2.15"}}, "on the Si site": {"solution energy, eV": {"against pure Si": {"r²SCAN": 1.1, "PBEsol": 1.34, "RPBE": 1.03, "optB86b-vdW": 1.11}, "Ti-rich": {"r²SCAN": 0.31, "PBEsol": 0.34, "RPBE": 0.25, "optB86b-vdW": 0.29}, "Si-rich": {"r²SCAN": 1.1, "PBEsol": 1.34, "RPBE": 1.03, "optB86b-vdW": 1.11}}, "agreement": "r²SCAN, PBEsol, RPBE and optB86b-vdW put its value against pure Si from 1.03 to 1.34 eV, a spread of 28% of r²SCAN's value.", "in r²SCAN": {"guest's nearest atoms' distances, Å": {"Si": [2.44, 2.44, 2.62, 2.63, 2.64, 3.15, 3.15], "Ti": [2.56, 2.56, 2.76, 2.78, 2.79]}, "guest's Bader charge, e": 0.94, "guest's Bader volume, Å³": 5.4, "guest's moment, μB": 0.0, "relaxation volume, Å³": -0.9, "those distances in the perfect crystal, Å": {"Si": [2.52, 2.52, 2.67, 2.79, 2.79, 3.19, 3.19, 3.19, 3.19], "Ti": [2.55, 2.55, 2.74, 2.74, 2.78]}, "guest's distance from the site, Å": 0.05, "largest move of a host atom, Å": 0.14, "strain energy of the fixed cell, eV": 0.0, "atoms around the guest (x y z from it, Å)": "Si 1.12 0.65 -2.06; Si -1.13 0.65 2.06; Ti 1.20 -0.67 2.16; Ti -1.20 -0.67 -2.16; Si 2.28 -1.31 -0.02; Si -2.28 -1.31 0.02; Si 0.00 2.64 0.00; Ti 0.00 -2.76 0.00; Ti 2.41 1.40 0.00; Ti -2.41 1.40 0.00; Si 1.17 -2.00 -2.13; Si -1.17 -2.00 2.13; Si -1.18 2.07 -2.11; Si 1.18 2.07 2.12"}}, "added, as an interstitial": {"solution energy, eV": {"r²SCAN": 0.9, "PBEsol": 0.99, "RPBE": 0.91, "optB86b-vdW": 0.89}, "agreement": "r²SCAN, PBEsol, RPBE and optB86b-vdW put it from 0.89 to 0.99 eV, a spread of 11% of r²SCAN's value.", "in r²SCAN": {"form": "The guest lies off the sites, 1.64 Å from the nearest.", "guest's nearest atoms' distances, Å": {"Si": [2.03, 2.03, 2.11, 2.11], "Ti": [2.5, 2.5]}, "guest's Bader charge, e": 1.32, "guest's Bader volume, Å³": 2.5, "guest's moment, μB": 0.0, "relaxation volume, Å³": 9.2, "atoms around the guest (x y z from it, Å)": "Si -1.49 -0.88 1.06; Si 1.48 0.89 1.06; Si 0.08 -1.55 -1.42; Si -0.08 1.55 -1.42; Ti 1.18 -2.03 0.86; Ti -1.18 2.03 0.86; Ti 2.35 0.00 -1.24; Ti -2.35 0.00 -1.24; Ti 0.00 0.00 2.95", "strain energy of the fixed cell, eV": 0.03}}}, "compared": {"Ti-rich": {"lowest of these sites": {"r²SCAN": "Si site", "PBEsol": "Si site", "RPBE": "Si site", "optB86b-vdW": "Si site"}, "each route's highest saddle over the guest on its lowest site, eV": {"as an interstitial": {"r²SCAN": 1.98, "PBEsol": 2.11, "RPBE": 1.98, "optB86b-vdW": 1.96}, "by Si vacancies": {"r²SCAN": 2.35, "PBEsol": 2.58, "RPBE": 2.22, "optB86b-vdW": 2.36}}, "lowest of these routes": {"r²SCAN": "as an interstitial", "PBEsol": "as an interstitial", "RPBE": "as an interstitial", "optB86b-vdW": "as an interstitial"}}, "Si-rich": {"lowest of these sites": {"r²SCAN": "interstitial", "PBEsol": "interstitial", "RPBE": "interstitial", "optB86b-vdW": "interstitial"}, "each route's highest saddle over the guest on its lowest site, eV": {"as an interstitial": {"r²SCAN": 1.38, "PBEsol": 1.46, "RPBE": 1.33, "optB86b-vdW": 1.36}, "by Si vacancies": {"r²SCAN": 3.34, "PBEsol": 3.94, "RPBE": 3.12, "optB86b-vdW": 3.41}}, "lowest of these routes": {"r²SCAN": "as an interstitial", "PBEsol": "as an interstitial", "RPBE": "as an interstitial", "optB86b-vdW": "as an interstitial"}}}, "run_times": ["r²SCAN relaxation of the perfect supercell, in our DFT code (96 atoms): 31 s on 16 vCPUs (AMD EPYC).", "r²SCAN single points at the full cutoff, on the fine mesh with a search for lower electronic states, and on the coarse mesh, in our DFT code (96 atoms): 373 s on 16 vCPUs (AMD EPYC).", "single points in PBEsol, RPBE, optB86b-vdW, in our DFT code (96 atoms): 50 s on 8 vCPUs (AMD EPYC).", "relaxations of a reference crystal or molecule in each functional, in our DFT code, 8 runs (2 to 8 atoms): 5 to 85 s each on 8 vCPUs (AMD EPYC).", "a search for single sites' forms with the learned potential PET-OMat-S 1.0, which only proposes structures, 2 runs (96 atoms): 43 to 69 s each on 4 vCPUs (AMD EPYC, Intel Xeon).", "r²SCAN relaxations of one site, in our DFT code, 2 runs (96 atoms): 40 to 56 s each on 8 vCPUs (AMD EPYC).", "r²SCAN single points at the full cutoff, on the fine mesh with a search for lower electronic states, and on the coarse mesh, in our DFT code, 5 runs (96 to 97 atoms): 21 to 32 s each on one H100.", "single points in PBEsol, RPBE, optB86b-vdW, in our DFT code, 3 runs (96 to 97 atoms): 9 to 21 s each on one H100.", "a search for forms and paths with the learned potential PET-OMat-S 1.0, which only proposes structures (97 atoms): 536 s on 8 vCPUs (Intel Xeon).", "a stretch of the search for the lowest path, which is many r²SCAN relaxations and elastic bands, in our DFT code (97 atoms): 89 s on one H100."]}